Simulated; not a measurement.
{"formula": "Ca3SF3", "space_group": "R-3", "property": "spin–orbit splittings at the band edges", "method": {"name": "r²SCAN with spin–orbit coupling", "program": "dft", "known_error": "In our tests on 11 semiconductors with no atom heavier than tellurium, r²SCAN's split-off energies were typically 5% under the measured ones (in Carrier and Wei, arXiv:cond-mat/0403409), while its gaps are usually too narrow, and its spin splittings have had only one test against measurement (Sakano et al., arXiv:1205.3005)."}, "notes": ["The bands, and so the gap, were made self-consistent with spin–orbit coupling, with no atom moved.", "The crystal has an inversion, which with time reversal keeps every level twofold, so no band's spins are split.", "Coordinates of k are in the reciprocal axes of the conventional cell.", "The remaining notes are on the crystal's structure and ground state.", "The gap in r²SCAN is typically 20 to 30% too narrow, by our tests."], "structure": {"cell": {"a": 6.733, "c": 19.457}, "sites": [["Ca", "18f", -0.0001, 0.3288, 0.4142], ["S", "6c", 0, 0, 0.1666], ["F", "18f", -0.0001, 0.3331, 0.6267]], "relaxed_in": "r²SCAN", "starting_structure": "a calculated one from the Alexandria database"}, "values": {"r²SCAN_gap_without_the_coupling_eV": 1.38, "r²SCAN_gap_with_the_coupling_eV": 1.38, "valence_top_at": "near k = (0, 0.44, 1.22)", "conduction_bottom_at": "zone-boundary point k = (0, 0, 1.5)", "valence_spin_splitting_meV": 0, "valence_spin_splitting_coefficient_α_eV_Å": 0, "conduction_spin_splitting_meV": 0, "conduction_spin_splitting_coefficient_α_eV_Å": 0}, "ground_state": {"method": "r²SCAN", "program": "dft", "energy_above_hull_meV_per_atom": 69, "magnetic_order": "none"}, "notes_on_the_results": {"notes": ["Without the coupling, neither edge is a threefold level that lies clear of the other bands, so no split-off energy is given."]}, "run_times": {"this_property": ["r²SCAN+SOC single point with band energies (14 atoms, 50 k-points, with a search for the band edges over many further k-points): 12 s on 16 vCPUs (AMD EPYC)."]}}